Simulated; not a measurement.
{"series": "Core levels after a step on several surfaces: SiMe₃(NMe₂) binds at X–H and loses NMe₂ as HNMe₂", "what_changes": "the surface", "about": "These values are gathered from the members' own records, and the series may have further members that aren't given here. A pair of members is compared in the methods that have both. The methods disagree on it if two put it in opposite orders, each by more than any stated margin, and it's otherwise too close to tell if one is within that margin. Signs are counted likewise. A percentage is null where the mean size is within the margin. Agreement between methods doesn't show that they're right.", "quantities": [{"quantity": "Si 2p3/2 binding energy from the clean face's vacuum level, in eV", "methods_and_checks": ["Plane-wave PAW DFT in VASP 6.6.1, as the difference of total energies with and without a core hole, corrected on a surface for the hole's periodic images. Each functional takes the same structure, which r²SCAN+rVV10 in our DFT code relaxed, mostly from a learned potential's proposal. Each element's binding energies are tied to one measured line, so the functionals' agreement on their size shows little, and it's their changes between members that test them. The runs have a frozen core, and on our test molecules r²SCAN's 2p shifts of Al, Si, P and S were on average 6 to 7% larger than all-electron PySCF's, by up to 0.6 eV, and some metals' were off by as large a share or more. A small shift whose initial- and final-state parts nearly cancel can be off by a larger one. A member with unlike atoms of an element gives the sort that its note names. Unless the quantity names an element, that atom can be of another element from one member to the next, as the one that binds comes first. Outside metals each face has its own zero, its vacuum level, so a change of binding energy between faces includes that of their potentials, and spectra wouldn't show it as it stands. Members can differ in their site and coverage, and their own records have the known errors."], "members": [{"member": "4H-SiC(0001), with one H on each top Si atom", "note": "2p3/2 of Si in C3H9Si, bonded to 3 C, and to Si of the surface; its sort is unchecked against measurements", "r²SCAN": 104.86, "HSE06": 104.89, "PBEsol": 104.92}, {"member": "4H-SiC(0001), with one OH on each top Si atom", "note": "2p3/2 of Si in C3H9Si, bonded to 3 C, and to O of the surface; its sort is unchecked against measurements", "r²SCAN": 105.75, "HSE06": 105.79, "PBEsol": 105.69}, {"member": "AlN(10-10), with one NH₂ on each top Al and one H on each top N", "note": "2p3/2 of Si in C3H9Si, bonded to 3 C, and to N of the surface; its sort is unchecked against measurements", "r²SCAN": 104.66, "HSE06": 104.68, "PBEsol": 104.59}, {"member": "AlN(10-10), with one OH on each top Al and one H on each top N", "note": "2p3/2 of Si in C3H9Si, bonded to 3 C, and to O of the surface; its sort is unchecked against measurements", "r²SCAN": 105.47, "HSE06": 105.5, "PBEsol": 105.39}, {"member": "GaAs(110), with one OH on each top Ga and one H on each top As", "note": "2p3/2 of Si in C3H9Si, bonded to 3 C, and to O of the surface; its sort is unchecked against measurements", "r²SCAN": 105.09, "HSE06": 105.12, "PBEsol": 105.05}, {"member": "GaN(0001), with OH on three in four of the top Ga atoms and H₂O on the rest", "note": "2p3/2 of Si in C3H9Si, bonded to 3 C, and to O of the surface; its own record has a doubt; its sort is unchecked against measurements", "r²SCAN": 105.29, "HSE06": 105.33, "PBEsol": 105.23}, {"member": "GaN(10-10), with one NH₂ on each top Ga and one H on each top N", "note": "2p3/2 of Si in C3H9Si, bonded to 3 C, and to N of the surface; its sort is unchecked against measurements", "r²SCAN": 104.61, "HSE06": 104.67, "PBEsol": 104.57}, {"member": "Ge(100)-(2×1), with one H on each dimer atom", "note": "2p3/2 of Si in C3H9Si, bonded to 3 C, and to Ge of the surface; its sort is unchecked against measurements", "r²SCAN": 104.51, "HSE06": 104.51, "PBEsol": 104.52}, {"member": "Ge(100)-(2×1), with one OH and one H on each dimer, and every OH on the same side of the row", "note": "2p3/2 of Si in C3H9Si, bonded to 3 C, and to O of the surface; its sort is unchecked against measurements", "r²SCAN": 105.14, "HSE06": 105.17, "PBEsol": 105.09}, {"member": "Ge(100)-(2×1), with one SH and one H on each dimer, and every SH on the same side of the row", "note": "2p3/2 of Si in C3H9Si, bonded to 3 C, and to S of the surface; its sort is unchecked against measurements", "r²SCAN": 105.43, "HSE06": 105.45, "PBEsol": 105.38}, {"member": "Ge(111), with one H on each top Ge atom", "note": "2p3/2 of Si in C3H9Si, bonded to 3 C, and to Ge of the surface; its sort is unchecked against measurements", "r²SCAN": 104.55, "HSE06": 104.56, "PBEsol": 104.58}, {"member": "Si(100)-(2×1), with one H on each dimer atom", "note": "2p3/2 of Si in C3H9Si, bonded to 3 C, and to Si of the surface; its sort is unchecked against measurements", "r²SCAN": 104.5, "HSE06": 104.52, "PBEsol": 104.53}, {"member": "Si(100)-(2×1), with one NH₂ and one H on each dimer, and every NH₂ on the same side of the row", "note": "2p3/2 of Si in C3H9Si, bonded to 3 C, and to N of the surface; its sort is unchecked against measurements", "r²SCAN": 104.8, "HSE06": 104.81, "PBEsol": 104.74}, {"member": "Si(100)-(2×1), with one OH and one H on each dimer, and every OH on the same side of the row", "note": "2p3/2 of Si in C3H9Si, bonded to 3 C, and to O of the surface; its sort is unchecked against measurements", "r²SCAN": 105.36, "HSE06": 105.38, "PBEsol": 105.3}, {"member": "Si(110), with one H on each top Si atom", "note": "2p3/2 of Si in C3H9Si, bonded to 3 C, and to Si of the surface; its sort is unchecked against measurements", "r²SCAN": 104.56, "HSE06": 104.58, "PBEsol": 104.6}, {"member": "Si(111), with one H on each top Si atom", "note": "2p3/2 of Si in C3H9Si, bonded to 3 C, and to Si of the surface; its sort is unchecked against measurements", "r²SCAN": 104.56, "HSE06": 104.58, "PBEsol": 104.6}, {"member": "Si(111), with one OH on each top Si atom", "note": "2p3/2 of Si in C3H9Si, bonded to 3 C, and to O of the surface; its sort is unchecked against measurements", "r²SCAN": 105.33, "HSE06": 105.36, "PBEsol": 105.26}, {"member": "Si₀.₅Ge₀.₅(100), with OH on each dimer's Si and H on its Ge, on alternate sides of the row", "note": "2p3/2 of Si in C3H9Si, bonded to 3 C, and to O of the surface; its sort is unchecked against measurements", "r²SCAN": 105.51, "HSE06": 105.53, "PBEsol": 105.45}, {"member": "Si₀.₅Ge₀.₅(100)-(2×1), with one H on each dimer atom", "note": "2p3/2 of Si in C3H9Si, bonded to 3 C, and to Si of the surface; its sort is unchecked against measurements", "r²SCAN": 104.46, "HSE06": 104.48, "PBEsol": 104.49}, {"member": "aminated monoclinic HfO₂(001), with 3.8 bridging NH₂ and 3.8 bridging OH per nm²", "note": "2p3/2 of Si in C3H9Si, bonded to 3 C, and to N of the surface; its sort is unchecked against measurements", "r²SCAN": 104.71, "HSE06": 104.75, "PBEsol": 104.67}, {"member": "amorphous Al₂O₃ with 7.2 OH per nm²", "note": "2p3/2 of Si in C3H9Si, bonded to 3 C, and to O of the surface; its sort is unchecked against measurements", "r²SCAN": 105.22, "HSE06": 105.24, "PBEsol": 105.15}, {"member": "amorphous HfO₂ with 6.7 OH per nm²", "note": "2p3/2 of Si in C3H9Si, bonded to 3 C, and to O of the surface; its sort is unchecked against measurements", "r²SCAN": 105.13, "HSE06": 105.17, "PBEsol": 105.09}, {"member": "amorphous InGaZnO₄ with 6.9 OH per nm²", "note": "2p3/2 of Si in C3H9Si, bonded to 3 C, and to O of the surface; its sort is unchecked against measurements", "r²SCAN": 105.18, "HSE06": 105.23, "PBEsol": 105.09}, {"member": "amorphous Si₃N₄ with 4.3 NH₂ and 4.3 NH per nm²", "note": "2p3/2 of Si in C3H9Si, bonded to 3 C, and to N of the surface; its sort is unchecked against measurements", "r²SCAN": 104.49, "HSE06": 104.52, "PBEsol": 104.46}, {"member": "diamond(111), with one H on each top C atom", "note": "2p3/2 of Si in C3H9Si, bonded to 3 C, and to C of the surface; its sort is unchecked against measurements", "r²SCAN": 104.48, "HSE06": 104.5, "PBEsol": 104.54}, {"member": "dried amorphous SiO₂, with strained, exposed Si and 1.4 free OH per nm²", "note": "2p3/2 of Si in C3H9Si, bonded to 3 C, and to O of the surface; its sort is unchecked against measurements", "r²SCAN": 106.34, "HSE06": 106.36, "PBEsol": 106.27}, {"member": "hydroxylated MgO(111), with 13.1 bridging OH per nm²", "note": "2p3/2 of Si in C3H9Si, bonded to 3 C, and to O of the surface; its own record has a doubt; its sort is unchecked against measurements", "r²SCAN": 104.18, "HSE06": 104.19, "PBEsol": 104.13}, {"member": "hydroxylated anatase TiO₂(001), with 4.7 terminal OH per nm²", "note": "2p3/2 of Si in C3H9Si, bonded to 3 C, and to O of the surface; its sort is unchecked against measurements", "r²SCAN": 105.96, "HSE06": 106.0, "PBEsol": 105.91}, {"member": "hydroxylated bixbyite In₂O₃(111), with 3.4 bridging OH per nm²", "note": "2p3/2 of Si in C3H9Si, bonded to 3 C, and to O of the surface; its sort is unchecked against measurements", "r²SCAN": 104.87, "HSE06": 104.9, "PBEsol": 104.81}, {"member": "hydroxylated bixbyite Y₂O₃(111), with 3.1 bridging OH per nm²", "note": "2p3/2 of Si in C3H9Si, bonded to 3 C, and to O of the surface; its sort is unchecked against measurements", "r²SCAN": 104.91, "HSE06": 104.93, "PBEsol": 104.86}, {"member": "hydroxylated hexagonal La₂O₃(0001), with 10.0 OH per nm²", "note": "2p3/2 of Si in C3H9Si, bonded to 3 C, and to O of the surface; its own record has a doubt; its sort is unchecked against measurements. Its energy was slow to settle, as La₂O₃'s is without a hole too.", "r²SCAN": 104.51, "HSE06": 104.55, "PBEsol": 104.43}, {"member": "hydroxylated monoclinic HfO₂(-111), with 2.3 terminal OH and 2.3 bridging OH per nm²", "note": "2p3/2 of Si in C3H9Si, bonded to 3 C, and to O of the surface; its own record has a doubt; its sort is unchecked against measurements", "r²SCAN": 105.95, "HSE06": 106.0, "PBEsol": 105.88}, {"member": "hydroxylated monoclinic HfO₂(001), with 7.6 bridging OH per nm²", "note": "2p3/2 of Si in C3H9Si, bonded to 3 C, and to O of the surface; its sort is unchecked against measurements", "r²SCAN": 105.59, "HSE06": 105.63, "PBEsol": 105.52}, {"member": "hydroxylated monoclinic ZrO₂(-111), with 4.5 bridging OH per nm²", "note": "2p3/2 of Si in C3H9Si, bonded to 3 C, and to O of the surface; its sort is unchecked against measurements", "r²SCAN": 105.45, "HSE06": 105.49, "PBEsol": 105.4}, {"member": "hydroxylated monoclinic ZrO₂(001), with 7.5 bridging OH per nm²", "note": "2p3/2 of Si in C3H9Si, bonded to 3 C, and to O of the surface; its sort is unchecked against measurements", "r²SCAN": 105.5, "HSE06": 105.55, "PBEsol": 105.43}, {"member": "hydroxylated rutile SnO₂(110), with 4.7 terminal OH and 4.7 bridging OH per nm²", "note": "2p3/2 of Si in C3H9Si, bonded to 3 C, and to O of the surface; its sort is unchecked against measurements", "r²SCAN": 105.49, "HSE06": 105.53, "PBEsol": 105.38}, {"member": "hydroxylated wurtzite ZnO(0001), with 5.6 bridging OH per nm²", "note": "2p3/2 of Si in C3H9Si, bonded to 3 C, and to O of the surface; its own record has a doubt; its sort is unchecked against measurements", "r²SCAN": 104.18, "HSE06": 104.23, "PBEsol": 104.1}, {"member": "hydroxylated wurtzite ZnO(10-10), with 3.0 terminal OH, 3.0 bridging OH and 3.0 H₂O per nm²", "note": "2p3/2 of Si in C3H9Si, bonded to 3 C, and to O of the surface; its sort is unchecked against measurements", "r²SCAN": 105.04, "HSE06": 105.12, "PBEsol": 104.96}, {"member": "hydroxylated α-Al₂O₃(0001), with 5.1 terminal OH and 5.1 bridging OH per nm²", "note": "2p3/2 of Si in C3H9Si, bonded to 3 C, and to O of the surface; its sort is unchecked against measurements", "r²SCAN": 105.73, "HSE06": 105.75, "PBEsol": 105.65}, {"member": "hydroxylated α-Al₂O₃(1-102), with 4.1 terminal OH and 4.1 bridging OH per nm²", "note": "2p3/2 of Si in C3H9Si, bonded to 3 C, and to O of the surface; its own record has a doubt; its sort is unchecked against measurements", "r²SCAN": 105.14, "HSE06": 105.15, "PBEsol": 105.07}, {"member": "hydroxylated β-Ga₂O₃(010), with 5.8 terminal OH and 5.8 bridging OH per nm²", "note": "2p3/2 of Si in C3H9Si, bonded to 3 C, and to O of the surface; its sort is unchecked against measurements", "r²SCAN": 105.43, "HSE06": 105.48, "PBEsol": 105.37}, {"member": "zinc-blende ZnS(110), with one H₂S for each top Zn, a third of them split into SH and H", "note": "2p3/2 of Si in C3H9Si, bonded to 3 C, and to S of the surface; its sort is unchecked against measurements", "r²SCAN": 105.89, "HSE06": 105.94, "PBEsol": 105.82}, {"member": "α-cristobalite SiO₂(101) with 2.4 OSiMe₃ and 2.4 OH per nm²", "note": "2p3/2 of Si in C3H9Si, bonded to 3 C, and to O of the surface; its sort is unchecked against measurements", "r²SCAN": 105.68, "HSE06": 105.69, "PBEsol": 105.59}, {"member": "α-cristobalite SiO₂(101) with 4.9 NH₂ per nm²", "note": "2p3/2 of Si in C3H9Si, bonded to 3 C, and to N of the surface; its sort is unchecked against measurements", "r²SCAN": 104.98, "HSE06": 105.0, "PBEsol": 104.94}, {"member": "α-quartz SiO₂(0001) with 9.7 geminal silanols per nm²", "note": "2p3/2 of Si in C3H9Si, bonded to 3 C, and to O of the surface; its sort is unchecked against measurements", "r²SCAN": 106.56, "HSE06": 106.58, "PBEsol": 106.5}, {"member": "α-quartz SiO₂(10-10) with 7.6 vicinal silanols per nm²", "note": "2p3/2 of Si in C3H9Si, bonded to 3 C, and to O of the surface; its own record has a doubt; its sort is unchecked against measurements", "r²SCAN": 106.55, "HSE06": 106.58, "PBEsol": 106.48}, {"member": "β-Si₃N₄(0001) with 6.0 OH and 6.0 NH per nm²", "note": "2p3/2 of Si in C3H9Si, bonded to 3 C, and to O of the surface; its sort is unchecked against measurements", "r²SCAN": 106.5, "HSE06": 106.53, "PBEsol": 106.44}, {"member": "β-Si₃N₄(10-10) with 4.5 NH₂ and 4.5 NH per nm²", "note": "2p3/2 of Si in C3H9Si, bonded to 3 C, and to N of the surface; its sort is unchecked against measurements", "r²SCAN": 105.06, "HSE06": 105.08, "PBEsol": 105.03}], "agreement": {"margin": 0.1, "all methods": {"on_each_member's_sign": {"agree": 48, "disagree": 0}, "on_each_pair's_order": {"agree": 986, "disagree": 0, "too_close_to_tell": 142}}, "HSE06 against r²SCAN": {"on_each_member's_sign": {"agree": 48, "disagree": 0}, "on_each_pair's_order": {"agree": 1004, "disagree": 0, "too_close_to_tell": 124}, "mean_difference": 0.03, "mean_absolute_difference_as_percent_of_the_mean_size": 0.0, "mean_absolute_difference_in_changes_between_members_as_percent_of_their_mean_size": 2.4}, "PBEsol against r²SCAN": {"on_each_member's_sign": {"agree": 48, "disagree": 0}, "on_each_pair's_order": {"agree": 988, "disagree": 0, "too_close_to_tell": 140}, "mean_difference": -0.0456, "mean_absolute_difference_as_percent_of_the_mean_size": 0.1, "mean_absolute_difference_in_changes_between_members_as_percent_of_their_mean_size": 6.0}}}, {"quantity": "C 1s binding energy from the clean face's vacuum level, in eV", "methods_and_checks": ["Plane-wave PAW DFT in VASP 6.6.1, as the difference of total energies with and without a core hole, corrected on a surface for the hole's periodic images. Each functional takes the same structure, which r²SCAN+rVV10 in our DFT code relaxed, mostly from a learned potential's proposal. Each element's binding energies are tied to one measured line, so the functionals' agreement on their size shows little, and it's their changes between members that test them. The runs have a frozen core, and on our test molecules r²SCAN's 2p shifts of Al, Si, P and S were on average 6 to 7% larger than all-electron PySCF's, by up to 0.6 eV, and some metals' were off by as large a share or more. A small shift whose initial- and final-state parts nearly cancel can be off by a larger one. A member with unlike atoms of an element gives the sort that its note names. Unless the quantity names an element, that atom can be of another element from one member to the next, as the one that binds comes first. Outside metals each face has its own zero, its vacuum level, so a change of binding energy between faces includes that of their potentials, and spectra wouldn't show it as it stands. Members can differ in their site and coverage, and their own records have the known errors."], "members": [{"member": "4H-SiC(0001), with one H on each top Si atom", "note": "1s of C in C3H9Si, bonded to 3 H and Si; its sort is unchecked against measurements", "r²SCAN": 288.83, "HSE06": 288.84, "PBEsol": 288.87}, {"member": "4H-SiC(0001), with one OH on each top Si atom", "note": "1s of C in C3H9Si, bonded to 3 H and Si; its sort is unchecked against measurements", "r²SCAN": 288.92, "HSE06": 288.96, "PBEsol": 288.96}, {"member": "AlN(10-10), with one NH₂ on each top Al and one H on each top N", "note": "1s of C in C3H9Si, bonded to 3 H and Si; its sort is unchecked against measurements", "r²SCAN": 288.34, "HSE06": 288.37, "PBEsol": 288.32}, {"member": "AlN(10-10), with one OH on each top Al and one H on each top N", "note": "1s of C in C3H9Si, bonded to 3 H and Si; its sort is unchecked against measurements", "r²SCAN": 288.79, "HSE06": 288.83, "PBEsol": 288.77}, {"member": "GaAs(110), with one OH on each top Ga and one H on each top As", "note": "1s of C in C3H9Si, bonded to 3 H and Si; its sort is unchecked against measurements", "r²SCAN": 288.6, "HSE06": 288.63, "PBEsol": 288.61}, {"member": "GaN(0001), with OH on three in four of the top Ga atoms and H₂O on the rest", "note": "1s of C in C3H9Si, bonded to 3 H and Si; its own record has a doubt; its sort is unchecked against measurements", "r²SCAN": 288.77, "HSE06": 288.81, "PBEsol": 288.8}, {"member": "GaN(10-10), with one NH₂ on each top Ga and one H on each top N", "note": "1s of C in C3H9Si, bonded to 3 H and Si; its sort is unchecked against measurements", "r²SCAN": 288.26, "HSE06": 288.33, "PBEsol": 288.26}, {"member": "Ge(100)-(2×1), with one H on each dimer atom", "note": "1s of C in C3H9Si, bonded to 3 H and Si; its sort is unchecked against measurements", "r²SCAN": 288.83, "HSE06": 288.83, "PBEsol": 288.83}, {"member": "Ge(100)-(2×1), with one OH and one H on each dimer, and every OH on the same side of the row", "note": "1s of C in C3H9Si, bonded to 3 H and Si; its sort is unchecked against measurements", "r²SCAN": 288.53, "HSE06": 288.55, "PBEsol": 288.53}, {"member": "Ge(100)-(2×1), with one SH and one H on each dimer, and every SH on the same side of the row", "note": "1s of C in C3H9Si, bonded to 3 H and Si; its sort is unchecked against measurements", "r²SCAN": 288.92, "HSE06": 288.94, "PBEsol": 288.9}, {"member": "Ge(111), with one H on each top Ge atom", "note": "1s of C in C3H9Si, bonded to 3 H and Si; its sort is unchecked against measurements", "r²SCAN": 288.74, "HSE06": 288.73, "PBEsol": 288.76}, {"member": "Si(100)-(2×1), with one H on each dimer atom", "note": "1s of C in C3H9Si, bonded to 3 H and Si; its sort is unchecked against measurements", "r²SCAN": 288.67, "HSE06": 288.68, "PBEsol": 288.69}, {"member": "Si(100)-(2×1), with one NH₂ and one H on each dimer, and every NH₂ on the same side of the row", "note": "1s of C in C3H9Si, bonded to 3 H and Si; its sort is unchecked against measurements", "r²SCAN": 288.76, "HSE06": 288.79, "PBEsol": 288.78}, {"member": "Si(100)-(2×1), with one OH and one H on each dimer, and every OH on the same side of the row", "note": "1s of C in C3H9Si, bonded to 3 H and Si; its sort is unchecked against measurements", "r²SCAN": 288.6, "HSE06": 288.63, "PBEsol": 288.61}, {"member": "Si(110), with one H on each top Si atom", "note": "1s of C in C3H9Si, bonded to 3 H and Si; its sort is unchecked against measurements", "r²SCAN": 288.7, "HSE06": 288.7, "PBEsol": 288.74}, {"member": "Si(111), with one H on each top Si atom", "note": "1s of C in C3H9Si, bonded to 3 H and Si; its sort is unchecked against measurements", "r²SCAN": 288.73, "HSE06": 288.73, "PBEsol": 288.76}, {"member": "Si(111), with one OH on each top Si atom", "note": "1s of C in C3H9Si, bonded to 3 H and Si; its sort is unchecked against measurements", "r²SCAN": 288.53, "HSE06": 288.57, "PBEsol": 288.55}, {"member": "Si₀.₅Ge₀.₅(100), with OH on each dimer's Si and H on its Ge, on alternate sides of the row", "note": "1s of C in C3H9Si, bonded to 3 H and Si; its sort is unchecked against measurements", "r²SCAN": 288.7, "HSE06": 288.73, "PBEsol": 288.7}, {"member": "Si₀.₅Ge₀.₅(100)-(2×1), with one H on each dimer atom", "note": "1s of C in C3H9Si, bonded to 3 H and Si; its sort is unchecked against measurements", "r²SCAN": 288.74, "HSE06": 288.75, "PBEsol": 288.76}, {"member": "aminated monoclinic HfO₂(001), with 3.8 bridging NH₂ and 3.8 bridging OH per nm²", "note": "1s of C in C3H9Si, bonded to 3 H and Si; its sort is unchecked against measurements", "r²SCAN": 288.5, "HSE06": 288.54, "PBEsol": 288.5}, {"member": "amorphous Al₂O₃ with 7.2 OH per nm²", "note": "1s of C in C3H9Si, bonded to 3 H and Si; its sort is unchecked against measurements", "r²SCAN": 288.65, "HSE06": 288.69, "PBEsol": 288.64}, {"member": "amorphous HfO₂ with 6.7 OH per nm²", "note": "1s of C in C3H9Si, bonded to 3 H and Si; its sort is unchecked against measurements", "r²SCAN": 288.52, "HSE06": 288.56, "PBEsol": 288.51}, {"member": "amorphous InGaZnO₄ with 6.9 OH per nm²", "note": "1s of C in C3H9Si, bonded to 3 H and Si; its sort is unchecked against measurements", "r²SCAN": 288.81, "HSE06": 288.87, "PBEsol": 288.79}, {"member": "amorphous Si₃N₄ with 4.3 NH₂ and 4.3 NH per nm²", "note": "1s of C in C3H9Si, bonded to 3 H and Si; its sort is unchecked against measurements", "r²SCAN": 288.35, "HSE06": 288.38, "PBEsol": 288.37}, {"member": "diamond(111), with one H on each top C atom", "note": "1s of C in C3H9Si, bonded to 3 H and Si; its sort is unchecked against measurements", "r²SCAN": 288.35, "HSE06": 288.36, "PBEsol": 288.41}, {"member": "dried amorphous SiO₂, with strained, exposed Si and 1.4 free OH per nm²", "note": "1s of C in C3H9Si, bonded to 3 H and Si; its sort is unchecked against measurements", "r²SCAN": 289.61, "HSE06": 289.64, "PBEsol": 289.64}, {"member": "hydroxylated MgO(111), with 13.1 bridging OH per nm²", "note": "1s of C in C3H9Si, bonded to 3 H and Si; its own record has a doubt; its sort is unchecked against measurements", "r²SCAN": 287.95, "HSE06": 287.97, "PBEsol": 287.97}, {"member": "hydroxylated anatase TiO₂(001), with 4.7 terminal OH per nm²", "note": "1s of C in C3H9Si, bonded to 3 H and Si; its sort is unchecked against measurements", "r²SCAN": 289.18, "HSE06": 289.22, "PBEsol": 289.2}, {"member": "hydroxylated bixbyite In₂O₃(111), with 3.4 bridging OH per nm²", "note": "1s of C in C3H9Si, bonded to 3 H and Si; its sort is unchecked against measurements", "r²SCAN": 288.5, "HSE06": 288.55, "PBEsol": 288.48}, {"member": "hydroxylated bixbyite Y₂O₃(111), with 3.1 bridging OH per nm²", "note": "1s of C in C3H9Si, bonded to 3 H and Si; its sort is unchecked against measurements", "r²SCAN": 288.8, "HSE06": 288.82, "PBEsol": 288.81}, {"member": "hydroxylated hexagonal La₂O₃(0001), with 10.0 OH per nm²", "note": "1s of C in C3H9Si, bonded to 3 H and Si; its own record has a doubt; its sort is unchecked against measurements. Its energy was slow to settle, as La₂O₃'s is without a hole too.", "r²SCAN": 288.19, "HSE06": 288.25, "PBEsol": 288.15}, {"member": "hydroxylated monoclinic HfO₂(-111), with 2.3 terminal OH and 2.3 bridging OH per nm²", "note": "1s of C in C3H9Si, bonded to 3 H and Si; its own record has a doubt; its sort is unchecked against measurements", "r²SCAN": 289.3, "HSE06": 289.34, "PBEsol": 289.29}, {"member": "hydroxylated monoclinic HfO₂(001), with 7.6 bridging OH per nm²", "note": "1s of C in C3H9Si, bonded to 3 H and Si; its sort is unchecked against measurements", "r²SCAN": 288.98, "HSE06": 289.03, "PBEsol": 288.99}, {"member": "hydroxylated monoclinic ZrO₂(-111), with 4.5 bridging OH per nm²", "note": "1s of C in C3H9Si, bonded to 3 H and Si; its sort is unchecked against measurements", "r²SCAN": 288.91, "HSE06": 288.95, "PBEsol": 288.92}, {"member": "hydroxylated monoclinic ZrO₂(001), with 7.5 bridging OH per nm²", "note": "1s of C in C3H9Si, bonded to 3 H and Si; its sort is unchecked against measurements", "r²SCAN": 288.93, "HSE06": 288.98, "PBEsol": 288.93}, {"member": "hydroxylated rutile SnO₂(110), with 4.7 terminal OH and 4.7 bridging OH per nm²", "note": "1s of C in C3H9Si, bonded to 3 H and Si; its sort is unchecked against measurements", "r²SCAN": 288.92, "HSE06": 288.97, "PBEsol": 288.89}, {"member": "hydroxylated wurtzite ZnO(0001), with 5.6 bridging OH per nm²", "note": "1s of C in C3H9Si, bonded to 3 H and Si; its own record has a doubt; its sort is unchecked against measurements", "r²SCAN": 287.83, "HSE06": 287.93, "PBEsol": 287.78}, {"member": "hydroxylated wurtzite ZnO(10-10), with 3.0 terminal OH, 3.0 bridging OH and 3.0 H₂O per nm²", "note": "1s of C in C3H9Si, bonded to 3 H and Si; its sort is unchecked against measurements", "r²SCAN": 288.63, "HSE06": 288.72, "PBEsol": 288.61}, {"member": "hydroxylated α-Al₂O₃(0001), with 5.1 terminal OH and 5.1 bridging OH per nm²", "note": "1s of C in C3H9Si, bonded to 3 H and Si; its sort is unchecked against measurements", "r²SCAN": 289.27, "HSE06": 289.31, "PBEsol": 289.27}, {"member": "hydroxylated α-Al₂O₃(1-102), with 4.1 terminal OH and 4.1 bridging OH per nm²", "note": "1s of C in C3H9Si, bonded to 3 H and Si; its own record has a doubt; its sort is unchecked against measurements", "r²SCAN": 288.72, "HSE06": 288.75, "PBEsol": 288.72}, {"member": "hydroxylated β-Ga₂O₃(010), with 5.8 terminal OH and 5.8 bridging OH per nm²", "note": "1s of C in C3H9Si, bonded to 3 H and Si; its sort is unchecked against measurements", "r²SCAN": 288.86, "HSE06": 288.91, "PBEsol": 288.86}, {"member": "zinc-blende ZnS(110), with one H₂S for each top Zn, a third of them split into SH and H", "note": "1s of C in C3H9Si, bonded to 3 H and Si; its sort is unchecked against measurements", "r²SCAN": 289.17, "HSE06": 289.21, "PBEsol": 289.15}, {"member": "α-cristobalite SiO₂(101) with 2.4 OSiMe₃ and 2.4 OH per nm²", "note": "1s of C in C3H9Si, bonded to 3 H and Si; its sort is unchecked against measurements", "r²SCAN": 288.82, "HSE06": 288.84, "PBEsol": 288.82}, {"member": "α-cristobalite SiO₂(101) with 4.9 NH₂ per nm²", "note": "1s of C in C3H9Si, bonded to 3 H and Si; its sort is unchecked against measurements", "r²SCAN": 288.59, "HSE06": 288.61, "PBEsol": 288.61}, {"member": "α-quartz SiO₂(0001) with 9.7 geminal silanols per nm²", "note": "1s of C in C3H9Si, bonded to 3 H and Si; its sort is unchecked against measurements", "r²SCAN": 289.63, "HSE06": 289.67, "PBEsol": 289.65}, {"member": "α-quartz SiO₂(10-10) with 7.6 vicinal silanols per nm²", "note": "1s of C in C3H9Si, bonded to 3 H and Si; its own record has a doubt; its sort is unchecked against measurements", "r²SCAN": 289.51, "HSE06": 289.54, "PBEsol": 289.51}, {"member": "β-Si₃N₄(0001) with 6.0 OH and 6.0 NH per nm²", "note": "1s of C in C3H9Si, bonded to 3 H and Si; its sort is unchecked against measurements", "r²SCAN": 289.65, "HSE06": 289.68, "PBEsol": 289.67}, {"member": "β-Si₃N₄(10-10) with 4.5 NH₂ and 4.5 NH per nm²", "note": "1s of C in C3H9Si, bonded to 3 H and Si; its sort is unchecked against measurements", "r²SCAN": 288.63, "HSE06": 288.66, "PBEsol": 288.65}], "agreement": {"margin": 0.1, "all methods": {"on_each_member's_sign": {"agree": 48, "disagree": 0}, "on_each_pair's_order": {"agree": 872, "disagree": 0, "too_close_to_tell": 256}}, "HSE06 against r²SCAN": {"on_each_member's_sign": {"agree": 48, "disagree": 0}, "on_each_pair's_order": {"agree": 892, "disagree": 0, "too_close_to_tell": 236}, "mean_difference": 0.034, "mean_absolute_difference_as_percent_of_the_mean_size": 0.0, "mean_absolute_difference_in_changes_between_members_as_percent_of_their_mean_size": 5.4}, "PBEsol against r²SCAN": {"on_each_member's_sign": {"agree": 48, "disagree": 0}, "on_each_pair's_order": {"agree": 892, "disagree": 0, "too_close_to_tell": 236}, "mean_difference": 0.00562, "mean_absolute_difference_as_percent_of_the_mean_size": 0.0, "mean_absolute_difference_in_changes_between_members_as_percent_of_their_mean_size": 5.9}}}, {"quantity": "shift from the substrate's own line, of a surface atom that the species has changed, in eV", "methods_and_checks": ["Plane-wave PAW DFT in VASP 6.6.1, as the difference of total energies with and without a core hole, corrected on a surface for the hole's periodic images. Each functional takes the same structure, which r²SCAN+rVV10 in our DFT code relaxed, mostly from a learned potential's proposal. Each element's binding energies are tied to one measured line, so the functionals' agreement on their size shows little, and it's their changes between members that test them. The runs have a frozen core, and on our test molecules r²SCAN's 2p shifts of Al, Si, P and S were on average 6 to 7% larger than all-electron PySCF's, by up to 0.6 eV, and some metals' were off by as large a share or more. A small shift whose initial- and final-state parts nearly cancel can be off by a larger one. A member with unlike atoms of an element gives the sort that its note names. Unless the quantity names an element, that atom can be of another element from one member to the next, as the one that binds comes first. Outside metals each face has its own zero, its vacuum level, so a change of binding energy between faces includes that of their potentials, and spectra wouldn't show it as it stands. Members can differ in their site and coverage, and their own records have the known errors."], "members": [{"member": "4H-SiC(0001), with one H on each top Si atom", "note": "2p3/2 of surface Si bonded to 3 C, and to Si of the species; its sort is unchecked against measurements", "r²SCAN": -0.28, "HSE06": -0.25, "PBEsol": -0.22}, {"member": "AlN(10-10), with one NH₂ on each top Al and one H on each top N", "note": "1s of surface N bonded to H and Al, and to Si of the species; its sort is unchecked against measurements", "r²SCAN": 0.37, "HSE06": 0.32, "PBEsol": 0.34}, {"member": "GaN(10-10), with one NH₂ on each top Ga and one H on each top N", "note": "1s of surface N bonded to H and Ga, and to Si of the species; its sort is unchecked against measurements", "r²SCAN": 0.23, "HSE06": 0.18, "PBEsol": 0.15}, {"member": "Ge(100)-(2×1), with one H on each dimer atom", "note": "3d5/2 of surface Ge bonded to 3 Ge, and to Si of the species; its sort is unchecked against measurements", "r²SCAN": -0.15, "HSE06": -0.14, "PBEsol": -0.15}, {"member": "Ge(111), with one H on each top Ge atom", "note": "3d5/2 of surface Ge bonded to 3 Ge, and to Si of the species; its sort is unchecked against measurements", "r²SCAN": -0.1, "HSE06": -0.08, "PBEsol": -0.09}, {"member": "Si(100)-(2×1), with one H on each dimer atom", "note": "2p3/2 of surface Si bonded to 3 Si, and to Si of the species; its sort is unchecked against measurements", "r²SCAN": -0.06, "HSE06": -0.04, "PBEsol": -0.05}, {"member": "Si(110), with one H on each top Si atom", "note": "2p3/2 of surface Si bonded to 3 Si, and to Si of the species; its sort is unchecked against measurements", "r²SCAN": 0.0, "HSE06": 0.01, "PBEsol": 0.02}, {"member": "Si(111), with one H on each top Si atom", "note": "2p3/2 of surface Si bonded to 3 Si, and to Si of the species; its sort is unchecked against measurements", "r²SCAN": -0.09, "HSE06": -0.08, "PBEsol": -0.08}, {"member": "Si₀.₅Ge₀.₅(100)-(2×1), with one H on each dimer atom", "note": "2p3/2 of surface Si bonded to 3 Ge, and to Si of the species; its sort is unchecked against measurements", "r²SCAN": -0.13, "HSE06": -0.12, "PBEsol": -0.12}, {"member": "TiN(111), with a full layer of NH in the places of the next N", "note": "1s of surface N bonded to 3 Ti, and to Si of the species; its sort is unchecked against measurements", "r²SCAN": -0.82, "RPBE": -0.85, "PBEsol": -0.87}, {"member": "amorphous Al₂O₃ with 7.2 OH per nm²", "note": "1s of surface O bonded to Al, and to Si of the species; its sort is unchecked against measurements", "r²SCAN": -0.61, "HSE06": -0.63, "PBEsol": -0.6}, {"member": "amorphous HfO₂ with 6.7 OH per nm²", "note": "1s of surface O bonded to Hf, and to Si of the species; its sort is unchecked against measurements", "r²SCAN": 0.54, "HSE06": 0.5, "PBEsol": 0.48}, {"member": "amorphous InGaZnO₄ with 6.9 OH per nm²", "note": "1s of surface O bonded to Ga, and to Si of the species; its sort is unchecked against measurements", "r²SCAN": 0.96, "HSE06": 0.96, "PBEsol": 0.89}, {"member": "amorphous Si₃N₄ with 4.3 NH₂ and 4.3 NH per nm²", "note": "1s of surface N bonded to 2 Si, and to Si of the species; its sort is unchecked against measurements", "r²SCAN": -0.2, "HSE06": -0.2, "PBEsol": -0.2}, {"member": "diamond(111), with one H on each top C atom", "note": "1s of surface C bonded to 3 C, and to Si of the species; its sort is unchecked against measurements", "r²SCAN": -0.09, "HSE06": -0.04, "PBEsol": -0.07}, {"member": "dried amorphous SiO₂, with strained, exposed Si and 1.4 free OH per nm²", "note": "1s of surface O bonded to Si, and to Si of the species; its sort is unchecked against measurements", "r²SCAN": -0.78, "HSE06": -0.83, "PBEsol": -0.79}, {"member": "hydroxylated MgO(111), with 13.1 bridging OH per nm²", "note": "1s of surface O bonded to 3 Mg, and to Si of the species; its own record has a doubt; its sort is unchecked against measurements", "r²SCAN": 1.47, "HSE06": 1.49, "PBEsol": 1.39}, {"member": "hydroxylated anatase TiO₂(001), with 4.7 terminal OH per nm²", "note": "1s of surface O bonded to Ti, and to Si of the species; its sort is unchecked against measurements", "r²SCAN": 0.63, "HSE06": 0.53, "PBEsol": 0.65}, {"member": "hydroxylated bixbyite In₂O₃(111), with 3.4 bridging OH per nm²", "note": "1s of surface O bonded to 2 In, and to Si of the species; its sort is unchecked against measurements", "r²SCAN": 0.69, "HSE06": 0.67, "PBEsol": 0.58}, {"member": "hydroxylated bixbyite Y₂O₃(111), with 3.1 bridging OH per nm²", "note": "1s of surface O bonded to 3 Y, and to Si of the species; its sort is unchecked against measurements", "r²SCAN": 1.56, "HSE06": 1.58, "PBEsol": 1.41}, {"member": "hydroxylated hexagonal La₂O₃(0001), with 10.0 OH per nm²", "note": "1s of surface O bonded to 3 La, and to Si of the species; its own record has a doubt; its sort is unchecked against measurements. Its energy was slow to settle, as La₂O₃'s is without a hole too.", "r²SCAN": 1.8, "HSE06": 1.83, "PBEsol": 1.62}, {"member": "hydroxylated monoclinic HfO₂(-111), with 2.3 terminal OH and 2.3 bridging OH per nm²", "note": "1s of surface O bonded to 2 Hf, and to Si of the species; its own record has a doubt; its sort is unchecked against measurements", "r²SCAN": 0.88, "HSE06": 0.88, "PBEsol": 0.79}, {"member": "hydroxylated monoclinic HfO₂(001), with 7.6 bridging OH per nm²", "note": "1s of surface O bonded to 2 Hf, and to Si of the species; its sort is unchecked against measurements", "r²SCAN": 0.4, "HSE06": 0.39, "PBEsol": 0.38}, {"member": "hydroxylated monoclinic ZrO₂(-111), with 4.5 bridging OH per nm²", "note": "1s of surface O bonded to 2 Zr, and to Si of the species; its sort is unchecked against measurements", "r²SCAN": 0.72, "HSE06": 0.74, "PBEsol": 0.64}, {"member": "hydroxylated monoclinic ZrO₂(001), with 7.5 bridging OH per nm²", "note": "1s of surface O bonded to 2 Zr, and to Si of the species; its sort is unchecked against measurements", "r²SCAN": 0.48, "HSE06": 0.47, "PBEsol": 0.45}, {"member": "hydroxylated rutile SnO₂(110), with 4.7 terminal OH and 4.7 bridging OH per nm²", "note": "1s of surface O bonded to Sn, and to Si of the species; its sort is unchecked against measurements", "r²SCAN": -0.27, "HSE06": -0.33, "PBEsol": -0.23}, {"member": "hydroxylated wurtzite ZnO(0001), with 5.6 bridging OH per nm²", "note": "1s of surface O bonded to Zn, and to Si of the species; its own record has a doubt; its sort is unchecked against measurements. Its polar slab has a field that, by a PBEsol test of one ending, lowers the top's lines against the substrate's own by roughly 0.2 eV, which can be most of a shift.", "r²SCAN": 0.43, "HSE06": 0.53, "PBEsol": 0.28}, {"member": "hydroxylated wurtzite ZnO(10-10), with 3.0 terminal OH, 3.0 bridging OH and 3.0 H₂O per nm²", "note": "1s of surface O bonded to Zn, and to Si of the species; its sort is unchecked against measurements", "r²SCAN": 0.15, "HSE06": 0.14, "PBEsol": 0.13}, {"member": "hydroxylated α-Al₂O₃(0001), with 5.1 terminal OH and 5.1 bridging OH per nm²", "note": "1s of surface O bonded to Al, and to Si of the species; its sort is unchecked against measurements", "r²SCAN": -0.47, "HSE06": -0.5, "PBEsol": -0.47}, {"member": "hydroxylated α-Al₂O₃(1-102), with 4.1 terminal OH and 4.1 bridging OH per nm²", "note": "1s of surface O bonded to Al, and to Si of the species; its own record has a doubt; its sort is unchecked against measurements", "r²SCAN": -0.54, "HSE06": -0.55, "PBEsol": -0.53}, {"member": "hydroxylated β-Ga₂O₃(010), with 5.8 terminal OH and 5.8 bridging OH per nm²", "note": "1s of surface O bonded to Ga, and to Si of the species; its sort is unchecked against measurements", "r²SCAN": -0.03, "HSE06": -0.08, "PBEsol": 0.0}, {"member": "zinc-blende ZnS(110), with one H₂S for each top Zn, a third of them split into SH and H", "note": "2p3/2 of surface S bonded to H and Zn, and to Si of the species; its sort is unchecked against measurements", "r²SCAN": 1.65, "HSE06": 1.69, "PBEsol": 1.48}, {"member": "α-cristobalite SiO₂(101) with 2.4 OSiMe₃ and 2.4 OH per nm²", "note": "1s of surface O bonded to Si, and to Si of the species; its sort is unchecked against measurements", "r²SCAN": -0.6, "HSE06": -0.63, "PBEsol": -0.59}, {"member": "α-quartz SiO₂(0001) with 9.7 geminal silanols per nm²", "note": "1s of surface O bonded to Si, and to Si of the species; its sort is unchecked against measurements", "r²SCAN": -0.34, "HSE06": -0.36, "PBEsol": -0.29}, {"member": "α-quartz SiO₂(10-10) with 7.6 vicinal silanols per nm²", "note": "1s of surface O bonded to Si, and to Si of the species; its own record has a doubt; its sort is unchecked against measurements", "r²SCAN": -0.33, "HSE06": -0.34, "PBEsol": -0.29}, {"member": "β-Si₃N₄(10-10) with 4.5 NH₂ and 4.5 NH per nm²", "note": "1s of surface N bonded to H and Si, and to Si of the species; its sort is unchecked against measurements", "r²SCAN": 0.38, "HSE06": 0.36, "PBEsol": 0.33}, {"member": "θ-TaN(0001), with a full layer of NH in the places of the next N", "note": "1s of surface N bonded to 3 Ta, and to Si of the species; its own record has a doubt; its sort is unchecked against measurements. Here the slab is probably too thin, so its own lines may be off by 0.4 eV, which can be most of a shift, and others are less sure.", "r²SCAN": -1.87, "RPBE": -1.8, "PBEsol": -1.79}], "agreement": {"margin": 0.1, "all methods": {"on_each_member's_sign": {"agree": 31, "disagree": 0, "too_close_to_tell": 6}, "on_each_pair's_order": {"agree": 595, "disagree": 0, "too_close_to_tell": 71}}, "PBEsol against r²SCAN": {"on_each_member's_sign": {"agree": 31, "disagree": 0, "too_close_to_tell": 6}, "on_each_pair's_order": {"agree": 599, "disagree": 0, "too_close_to_tell": 67}, "mean_difference": -0.027, "mean_absolute_difference_as_percent_of_the_mean_size": 8.8, "mean_absolute_difference_in_changes_between_members_as_percent_of_their_mean_size": 8.7}, "HSE06 against r²SCAN": {"on_each_member's_sign": {"agree": 29, "disagree": 0, "too_close_to_tell": 6}, "on_each_pair's_order": {"agree": 533, "disagree": 0, "too_close_to_tell": 62}, "mean_difference": -0.00571, "mean_absolute_difference_as_percent_of_the_mean_size": 5.3, "mean_absolute_difference_in_changes_between_members_as_percent_of_their_mean_size": 5.4}, "RPBE against r²SCAN": {"on_each_member's_sign": {"agree": 2, "disagree": 0}, "on_each_pair's_order": {"agree": 1, "disagree": 0}, "mean_difference": 0.02, "mean_absolute_difference_as_percent_of_the_mean_size": 3.7, "mean_absolute_difference_in_changes_between_members_as_percent_of_their_mean_size": 9.5}}}, {"quantity": "Si 2p3/2 binding energy from the Fermi level, in eV", "methods_and_checks": ["Plane-wave PAW DFT in VASP 6.6.1, as the difference of total energies with and without a core hole, corrected on a surface for the hole's periodic images. Each functional takes the same structure, which r²SCAN+rVV10 in our DFT code relaxed, mostly from a learned potential's proposal. Each element's binding energies are tied to one measured line, so the functionals' agreement on their size shows little, and it's their changes between members that test them. The runs have a frozen core, and on our test molecules r²SCAN's 2p shifts of Al, Si, P and S were on average 6 to 7% larger than all-electron PySCF's, by up to 0.6 eV, and some metals' were off by as large a share or more. A small shift whose initial- and final-state parts nearly cancel can be off by a larger one. A member with unlike atoms of an element gives the sort that its note names. Unless the quantity names an element, that atom can be of another element from one member to the next, as the one that binds comes first. Outside metals each face has its own zero, its vacuum level, so a change of binding energy between faces includes that of their potentials, and spectra wouldn't show it as it stands. Members can differ in their site and coverage, and their own records have the known errors."], "members": [{"member": "TiN(111), with a full layer of NH in the places of the next N", "note": "2p3/2 of Si in C3H9Si, bonded to 3 C, and to N of the surface; its own record has a doubt; its sort is unchecked against measurements. With a hole in every cell the work function is under 2 eV, so the species probably draws too many electrons.", "r²SCAN": 100.99, "RPBE": 100.88, "PBEsol": 100.88}, {"member": "TiN(111), with a full layer of O in the places of the next N, and H on one O in three", "note": "2p3/2 of Si in C3H9Si, bonded to 3 C, and to O of the surface; its own record has a doubt; its sort is unchecked against measurements. With a hole in every cell the work function is under 2 eV, so the species probably draws too many electrons.", "r²SCAN": 101.23, "RPBE": 101.17, "PBEsol": 101.11}, {"member": "θ-TaN(0001), with a full layer of NH in the places of the next N", "note": "2p3/2 of Si in C3H9Si, bonded to 3 C, and to N of the surface; its own record has a doubt; its sort is unchecked against measurements. Here the slab is probably too thin, so its own lines may be off by 0.4 eV, which can be most of a shift, and others are less sure. With a hole in every cell the work function is under 2 eV, so the species probably draws too many electrons.", "r²SCAN": 100.41, "RPBE": 100.48, "PBEsol": 100.51}], "agreement": {"margin": 0.1, "all methods": {"on_each_member's_sign": {"agree": 3, "disagree": 0}, "on_each_pair's_order": {"agree": 3, "disagree": 0}}, "RPBE against r²SCAN": {"on_each_member's_sign": {"agree": 3, "disagree": 0}, "on_each_pair's_order": {"agree": 3, "disagree": 0}, "mean_difference": -0.0333, "mean_absolute_difference_as_percent_of_the_mean_size": 0.1, "mean_absolute_difference_in_changes_between_members_as_percent_of_their_mean_size": 22.0}, "PBEsol against r²SCAN": {"on_each_member's_sign": {"agree": 3, "disagree": 0}, "on_each_pair's_order": {"agree": 3, "disagree": 0}, "mean_difference": -0.0433, "mean_absolute_difference_as_percent_of_the_mean_size": 0.1, "mean_absolute_difference_in_changes_between_members_as_percent_of_their_mean_size": 26.8}}}, {"quantity": "C 1s binding energy from the Fermi level, in eV", "methods_and_checks": ["Plane-wave PAW DFT in VASP 6.6.1, as the difference of total energies with and without a core hole, corrected on a surface for the hole's periodic images. Each functional takes the same structure, which r²SCAN+rVV10 in our DFT code relaxed, mostly from a learned potential's proposal. Each element's binding energies are tied to one measured line, so the functionals' agreement on their size shows little, and it's their changes between members that test them. The runs have a frozen core, and on our test molecules r²SCAN's 2p shifts of Al, Si, P and S were on average 6 to 7% larger than all-electron PySCF's, by up to 0.6 eV, and some metals' were off by as large a share or more. A small shift whose initial- and final-state parts nearly cancel can be off by a larger one. A member with unlike atoms of an element gives the sort that its note names. Unless the quantity names an element, that atom can be of another element from one member to the next, as the one that binds comes first. Outside metals each face has its own zero, its vacuum level, so a change of binding energy between faces includes that of their potentials, and spectra wouldn't show it as it stands. Members can differ in their site and coverage, and their own records have the known errors."], "members": [{"member": "TiN(111), with a full layer of NH in the places of the next N", "note": "1s of C in C3H9Si, bonded to 3 H and Si; its own record has a doubt; its sort is unchecked against measurements. With a hole in every cell the work function is under 2 eV, so the species probably draws too many electrons.", "r²SCAN": 285.06, "RPBE": 284.95, "PBEsol": 284.98}, {"member": "TiN(111), with a full layer of O in the places of the next N, and H on one O in three", "note": "1s of C in C3H9Si, bonded to 3 H and Si; its own record has a doubt; its sort is unchecked against measurements. With a hole in every cell the work function is under 2 eV, so the species probably draws too many electrons.", "r²SCAN": 284.44, "RPBE": 284.52, "PBEsol": 284.43}, {"member": "θ-TaN(0001), with a full layer of NH in the places of the next N", "note": "1s of C in C3H9Si, bonded to 3 H and Si; its own record has a doubt; its sort is unchecked against measurements. Here the slab is probably too thin, so its own lines may be off by 0.4 eV, which can be most of a shift, and others are less sure. With a hole in every cell the work function is under 2 eV, so the species probably draws too many electrons.", "r²SCAN": 284.49, "RPBE": 284.62, "PBEsol": 284.64}], "agreement": {"margin": 0.1, "all methods": {"on_each_member's_sign": {"agree": 3, "disagree": 0}, "on_each_pair's_order": {"agree": 2, "disagree": 0, "too_close_to_tell": 1}}, "RPBE against r²SCAN": {"on_each_member's_sign": {"agree": 3, "disagree": 0}, "on_each_pair's_order": {"agree": 2, "disagree": 0, "too_close_to_tell": 1}, "mean_difference": 0.0333, "mean_absolute_difference_as_percent_of_the_mean_size": 0.0, "mean_absolute_difference_in_changes_between_members_as_percent_of_their_mean_size": 38.7}, "PBEsol against r²SCAN": {"on_each_member's_sign": {"agree": 3, "disagree": 0}, "on_each_pair's_order": {"agree": 2, "disagree": 0, "too_close_to_tell": 1}, "mean_difference": 0.02, "mean_absolute_difference_as_percent_of_the_mean_size": 0.0, "mean_absolute_difference_in_changes_between_members_as_percent_of_their_mean_size": 37.1}}}]}